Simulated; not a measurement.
{"formula": "LiRhO2", "space_group": "R-3m", "property": "Bader charges", "method": {"name": "r²SCAN, with Bader's analysis of the density", "program": "our DFT code", "known_error": "In our tests on over 100 crystals, our DFT code's and VASP's mean charges of an element differed by 0.01 e in the median, and by about 0.3 e at most, in perchlorates, where our DFT code's match a calculation with all the electrons."}, "notes": ["A Bader charge is not an oxidation state: in a salt it's usually smaller, and in an alloy it also counts how the atoms share the space.", "Our own script averages the atoms' charges, and gives any maximum of the density on a bond between two like atoms of a non-metal or metalloid to those atoms.", "The remaining notes are on the crystal's structure and ground state.", "In our tests on compounds of Rh, Ir, Pd, Pt or Au with oxygen or a halogen, the gap in r²SCAN was typically 30 to 50% narrower than HSE06's, which may itself be too wide."], "values": {"mean_charges_e": {"Li": 0.91, "Rh": 1.29, "O": -1.1}, "mean_basin_volumes_Å3": {"Li": 3.0, "Rh": 11.7, "O": 11.4}}, "structure": {"cell": {"a": 3.04, "c": 14.09}, "sites": [["Li", "3a", 0, 0, 0], ["Rh", "3b", 0, 0, 0.5], ["O", "6c", 0, 0, 0.2434]], "relaxed_in": "r²SCAN", "starting_structure": "a calculated one from the Materials Project"}, "ground_state": {"method": "r²SCAN", "program": "our DFT code", "energy_above_hull_meV_per_atom": 0, "magnetic_order": "none"}, "run_times": {"this_property": ["Our DFT code, r²SCAN single point with Bader charges (4 atoms, 1,323 k-points): 4 s on 4 vCPUs (AMD EPYC)."]}}